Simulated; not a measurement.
{"formula": "Hf2TiRh", "space_group": "P4/mmm", "property": "relaxed structure and formation energy", "method": {"name": "r²SCAN", "program": "dft", "known_error": "On alloys and other crystals with few anions or none in our tests, it missed measured formation enthalpies by 0.05 eV per atom and volumes by 1.5% on average. Its competing phases and elements may have used any of our builds. Put on one zero, their energies agreed within 0.13 meV per atom in nine of ten, but about one magnetic run in fifty ended in another state."}, "notes": ["A learned potential took the relaxation's first steps, and DFT finished it. No distortion of lower symmetry was looked for, except any that an order of spins or orbitals brings, so the crystal may be unstable against one.", "The values with spin–orbit coupling rest on a further run, with no atom moved and the spins started along c. All the others leave it out.", "The hull is built from a list of measured and predicted phases of these elements, in the same method. Most of those were relaxed by a learned potential and then loosely by DFT, which in a few left the potential's cell as it was.", "In our tests the cohesive energies of 22 transition metals missed by 0.4 eV per atom on average, and a compound carries its elements' errors in proportion.", "The states at the Fermi level are averaged over about 0.1 eV.", "The formation energy is relative to hcp Hf, ω-Ti (lower in r²SCAN than its usual form) and fcc Rh.", "Our list of phases has no other structure of this formula, so none was compared.", "r²SCAN can give a metal moments that are too large, or that the real one lacks, and can choose the wrong order."], "values": {"formation_energy_eV_per_atom": -0.479, "energy_above_hull_meV_per_atom": 17, "cohesive_energy_eV_per_atom": 6.19, "band_gap_eV": 0.0, "states_at_fermi_level_per_eV_per_atom": 0.44, "unenhanced_sommerfeld_coefficient_mJ_per_K2_per_mol_of_atoms": 1.03, "density_g_per_cm3": 11.43, "volume_Å3_per_atom": 18.44, "magnetic_order": "antiferromagnetic", "kind_of_order_is_decided_in_this_method": true, "net_moment_μB_per_formula_unit": 0.0, "formation_energy_with_spin_orbit_eV_per_atom": -0.487, "band_gap_with_spin_orbit_eV": 0.0, "states_at_fermi_level_with_spin_orbit_per_eV_per_atom": 0.44, "dimensions_of_bonding": 3, "is_polar": false, "nearest_neighbours_Å": {"Hf–Rh": 2.84, "Hf–Ti": 2.93}, "neighbours": {"Hf": "4 Rh at 2.84 Å, 4 Ti at 2.93 Å and 6 Hf (1 at 3.20, 4 at 3.31 and 1 at 3.52 Å)", "Ti": "8 Hf at 2.93 Å, 4 Ti at 3.31 Å and 2 Rh at 3.36 Å", "Rh": "8 Hf at 2.84 Å, 4 Rh at 3.31 Å and 2 Ti at 3.36 Å"}, "lowest_mixture_of_other_formulas": [{"formula": "Hf2Ti3Rh", "space_group": "R-3m", "share_of_atoms": 0.5, "formation_energy_eV_per_atom": -0.351, "structure_is_by_analogy": true}, {"formula": "Hf2Rh", "space_group": "I4/mmm", "share_of_atoms": 0.5, "formation_energy_eV_per_atom": -0.641, "structure_is_by_analogy": true}], "energy_above_that_mixture_meV_per_atom": 17}, "structure": {"cell": {"a": 3.312, "c": 6.723}, "sites": [["Hf", "2g", 0, 0, 0.262], ["Ti", "1c", 0.5, 0.5, 0], ["Rh", "1d", 0.5, 0.5, 0.5]], "relaxed_in": "r²SCAN", "before_relaxation": {"source": "a calculated one from the Alexandria database", "space_group": "P4/mmm", "cell": {"a": 3.28, "c": 6.876}, "sites": [["Hf", "2g", 0, 0, 0.2648], ["Ti", "1c", 0.5, 0.5, 0], ["Rh", "1d", 0.5, 0.5, 0.5]]}}, "run_times": {"relaxation_and_ground_state": ["The learned potential PET-MAD, first guess at the structure, which DFT may not use (4 atoms): 9 s on 4 vCPUs (AMD EPYC).", "r²SCAN single point, 26 runs: from 4 s (4 atoms, 432 k-points, light settings) to 21 s (8 atoms, 216 k-points, spin-polarised, light settings) on 4 vCPUs, summing to 4.4 min.", "r²SCAN single point, 2 runs (8 atoms, 1,600 k-points, spin-polarised): 23 to 27 s each on 16 vCPUs (AMD EPYC).", "r²SCAN relaxation, 4 runs (4 atoms, 512 k-points, spin-polarised): from 17 s (5 steps) to 21 s (6 steps) on 4 vCPUs, summing to 76 s.", "r²SCAN relaxation, 3 runs: from 14 s (4 atoms, 2,800 k-points, 5 steps) to 15 s (8 atoms, 256 k-points, spin-polarised, 6 steps) on 16 vCPUs (AMD EPYC), summing to 44 s.", "r²SCAN single point with band energies (8 atoms, 1,600 k-points, bands at 153 k-points, spin-polarised): 37 s on 16 vCPUs (AMD EPYC).", "r²SCAN single point with density of states (8 atoms, 147 k-points, 1,176-point k-mesh for the density of states, spin-polarised): 10 s on 16 vCPUs (AMD EPYC).", "r²SCAN+SOC single point with density of states (8 atoms, 147 k-points, 1,176-point k-mesh for the density of states): 30 s on 16 vCPUs (AMD EPYC).", "Together these used 69 vCPU-minutes."]}}